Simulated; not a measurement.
{"formula": "BaNiRh2", "space_group": "R3m", "property": "magnetic ground state among collinear orders", "method": {"name": "r²SCAN", "program": "dft", "known_error": "On metals of V to Ni other than oxides and halides in our tests, it told rightly whether a magnet has a net moment or is an antiferromagnet in 82 of 96, made strong magnets' net moments 14% too large on average, and gave moments to 13 of 22 that have no magnetic order. Its competing phases and elements may have used any of our builds. Put on one zero, their energies agreed within 0.13 meV per atom in nine of ten, but about one magnetic run in fifty ended in another state."}, "notes": ["The moments are spins alone, and a site's is that within a sphere whose radius is about 0.4 of its atom's shortest bond.", "A label such as Rh1 counts that element's sites, in the structure's order.", "Plain r²SCAN's moments in the antiferromagnetic metals that we tested were about right where the measured ones are large, but 1 to 2 μB too high where those are about 2 μB or less. Plain r²SCAN also gives moments, small or large, to many metals that have no magnetic order."], "caution": "Some of these results are doubtful; see the notes after them.", "values": {"magnetic_order": "antiferromagnetic", "kind_of_order_is_decided_in_this_method": false, "net_moment_μB_per_formula_unit": 0.0, "site_moments_μB": {"Ni": [0.57, -0.57], "Rh1": [0.61, -0.61], "Rh2": [0.53, -0.53]}, "list_of_orders": [{"order": "the ground state's order (spins opposed in none of the Ni–Rh2 pairs at 2.55 Å, all of the Ni–Rh1 pairs at 5.21 Å and all of the Ni–Rh2 pairs at 5.59 Å)", "energy_meV_per_magnetic_atom": -3.0}, {"order": "parallel spins", "energy_meV_per_magnetic_atom": 0}, {"order": "spins opposed in 2/3 of the Ni–Rh2 pairs at 2.55 Å and half at 5.59 Å (0.3 μB on only half of the Rh)", "energy_meV_per_magnetic_atom": 35}]}, "structure": {"cell": {"a": 4.328, "c": 16.472}, "sites": [["Ba", "3a", 0, 0, 0], ["Ni", "3a", 0, 0, 0.1809], ["Rh", "3a", 0, 0, 0.497], ["Rh", "3a", 0, 0, 0.8175]], "relaxed_in": "r²SCAN", "starting_structure": "a calculated one from the Alexandria database"}, "ground_state": {"method": "r²SCAN", "program": "dft", "energy_above_hull_meV_per_atom": 52}, "notes_on_the_results": {"notes": ["By their coarse meshes of k-points, the list's energies can be several meV off.", "The magnetic order is undecided, since the lowest states are too close to rank with confidence. One of them has a net moment of 1.5 μB per formula unit, and the values are for another. Spins are parallel out to 5.02 Å, and opposed in all of the Ni–Rh1 pairs at 5.21 Å and in all of the Rh1–Rh2 pairs at 5.28 Å. The spins form alternating (001) layers, 5.5 Å apart.", "This is the lowest state found from 17 collinear starts. The list's distances and energies, per Ni or Rh atom, are from rougher runs with fewer k-points, on the structure relaxed from parallel spins. With the full k-points, and relaxed only where that promised a gain, this state lies 3.3 meV per Ni or Rh atom below parallel spins. Relaxing this order promised next to no gain, so its structure is the one to which the parallel start relaxed. The list leaves out further states, from +35 up.", "The ground state leaves out spin–orbit coupling, which is strong on Rh, and can change or remove the moments, and with them the order and any gap."]}}